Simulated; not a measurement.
{"formula": "Ta4Mo5", "space_group": "I4/mmm", "property": "optical response and colour of a metal", "method": {"name": "r²SCAN", "program": "dft", "known_error": "In our tests on 21 metals, its reflectance near 633 nm missed the measured one by 4 percentage points in the median, but by 19 to 28 in copper, TiN and AuAl₂, and in an earlier test by 38 in VN."}, "notes": ["The spectrum is that of independent particles, without local fields or spin–orbit coupling. The free electrons' damping isn't calculated, but taken as 0.1 eV. The transitions between bands are smeared by 0.1 eV, and their lifetimes, which would smooth peaks and dips, are left out.", "A reflectance is a flat surface's at normal incidence, and the colour is that of its mirror reflection in daylight. They and ε are means over polarisations. The film is free-standing and has that mean ε, and the sunlight is AM1.5G. The sphere is far smaller than the wavelength, and a value for a range is a mean over photon energy.", "The lowest plasmon is taken as the first energy at which ε₁ rises through zero with an ε₂ under 2, or under 5 if that zero is sharp. The strongest peak of energy loss can lie far higher. Over 8 eV ε₁ often grazes zero, so the plasmon can be many eV wide, and another zero could have counted. Its energy hasn't been tested against measurement."], "values": {"unscreened_plasma_energy_of_free_electrons_eV": 6.43, "least_unscreened_plasma_energy_over_polarisations_eV": 6.08, "polarisation_of_plasmon_and_onset": "along c", "lowest_plasmon_eV": 14.73, "interband_onset_eV": null, "reflectance_percent": {"450 nm": 58, "550 nm": 56, "633 nm": 60, "650 nm": 61}, "permittivity_at_633_nm": {"ε1": -4.2, "ε2": 25}, "interband_ε2": {"0.5 eV": 80, "0.75 eV": 66, "1 eV": 40, "1.25 eV": 32, "1.5 eV": 28, "2 eV": 24, "3 eV": 21, "5 eV": 19}, "plasmonic_quality_−ε1/ε2_at_633_nm": 0.17, "colour_CIELAB": {"L*": 80, "a*": 3, "b*": -1, "C*": 3}, "sunlight_absorbed_by_an_opaque_piece_percent": 33, "daylight_through_a_10_nm_film_percent": 18, "width_of_hyperbolic_range_eV": 0.0, "absorption_of_a_small_sphere_in_water_um2_per_um3": {"400 to 700 nm": 11, "700 to 1350 nm": 3.9}, "mean_interband_ε2_from_800_to_2500_nm": 47}, "structure": {"cell": {"a": 9.652, "c": 3.203}, "sites": [["Ta", "8i", 0.326, 0, 0], ["Mo", "2a", 0, 0, 0], ["Mo", "8h", 0.3337, 0.3337, 0]], "relaxed_in": "r²SCAN", "starting_structure": "a calculated one from the Alexandria database"}, "ground_state": {"method": "r²SCAN", "program": "dft", "energy_above_hull_meV_per_atom": 79, "magnetic_order": "none"}, "notes_on_the_results": {"notes": ["The free electrons' plasma energy is 6.43 eV (6.1 across c and 7.1 along c). The plasmon is given for light polarised along c, where the crystal conducts best. That polarisation's ε₁ first rises through zero at 2.24 eV, but with an ε₂ of 23 that is too damped to count as a plasmon. The lowest zero that is sharp, or has little loss, is the plasmon at 14.73 eV.", "For light polarised along c, the ε₂ of the transitions between bands is already over 1 at 0.3 eV, the lowest energy that is looked at, so no onset is given. A clear window, in which it stays under 1 just above the plasmon, is looked for only where the plasmon lies under 5 eV.", "The absorption of a small sphere of it in water has no strong, clear peak between 0.5 and 5 eV, but rises to 27 μm² per μm³ by 5 eV. The sphere's plasmon needs ε₁ near −3.5 and a small ε₂.", "From 3.55 eV to 4.30 eV, ε₁ is negative for one polarisation and positive for another, and that is the widest of several such stretches. But to count as hyperbolic it has to be larger in size than ε₂ in both, and no such range is 0.05 eV wide. Within that stretch it comes nearest at 3.97 eV, where ε is 1.4 + 17i across c and −1.5 + 19i along c."]}, "run_times": {"this_property": ["r²SCAN single point with independent-particle optics (9 atoms, 648 k-points, 153 bands, k·p interpolation between the k-points): 2.9 min on 4 vCPUs (Intel Xeon)."]}}